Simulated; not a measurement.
{"formula": "Pd3InSn2", "space_group": "P2_1/m", "property": "orbital make-up of the electronic states", "method": {"name": "r²SCAN, with Löwdin's projections of the states", "program": "our DFT code", "known_error": "In our tests on 61 crystals, our DFT code and VASP agreed within 0.05 eV on a centre and 1 point on a share nine times in ten, but another choice of orbitals often changes a share by 10 to 60% of itself, and typically moves a centre by 0.1 eV, or by 0.3 for an early metal's d and 0.7 for a metal's p."}, "notes": ["Our DFT code projects the states on free atoms' orbitals, made orthogonal by Löwdin's method, and our own script averages over energy, so counts and shares are approximate.", "A shell's centre is the mean energy of the middle 80% of its filled states, over all its element's atoms, and its marks are the means around their 10% and 90% points. Its count includes its share of the bonds, so a formally empty shell has one too.", "Energies are from the Fermi level, and states are counted down to −12 eV, or −17 for In 5s, In 5p, Sn 5s and Sn 5p. A shell may have gaps between its marks, so its centre is a mean and needn't be a level. Weight in a distant band can pull a mark far out, and the centre too.", "Densities of states are of both spins, and are converged to about 5%, except beside narrow peaks and in dips. Those at the Fermi level are averaged over about 0.1 eV, so beside a steep edge they take in its tail.", "The rest of the states lies in shells that aren't named, such as most elements' outer s, or in no orbital, as between the atoms. Most metals' empty p shells aren't projected on, so their neighbours' counts and shares take in part of that weight.", "These states are calculated without spin–orbit coupling, which would split In 5p and Sn 5p."], "values": {"filled_shells": {"Pd 4d": {"electrons_per_atom": 9.3, "centre_eV": -3.48, "lower_mark_eV": -5.1, "upper_mark_eV": -2.0}, "In 5s": {"electrons_per_atom": 1.2, "centre_eV": -5.48, "lower_mark_eV": -7.6, "upper_mark_eV": -1.4}, "In 5p": {"electrons_per_atom": 1.9, "centre_eV": -3.26, "lower_mark_eV": -7.6, "upper_mark_eV": -0.7}, "Sn 5s": {"electrons_per_atom": 1.4, "centre_eV": -7.59, "lower_mark_eV": -9.8, "upper_mark_eV": -1.8}, "Sn 5p": {"electrons_per_atom": 2.5, "centre_eV": -3.65, "lower_mark_eV": -6.9, "upper_mark_eV": -0.7}}, "states_at_the_fermi_level_per_eV_per_atom": 0.28, "mean_states_per_eV_per_atom_in_ranges_from_the_fermi_level": {"−1.5 to 0 eV": 0.37, "−0.3 to 0 eV": 0.28, "0 to 0.3 eV": 0.32, "0 to 1.5 eV": 0.36}, "shares_at_the_fermi_level_percent": {"Sn 5p": 36, "Pd 4d": 29, "In 5p": 14, "Sn 5s": 9, "In 5s": 5, "the rest": 7}, "states_at_the_fermi_level_per_eV_per_atom_of_its_element": {"Pd 4d": 0.16, "In 5s": 0.09, "In 5p": 0.23, "Sn 5s": 0.071, "Sn 5p": 0.3}}, "structure": {"cell": {"a": 7.461, "b": 4.313, "c": 7.731, "beta": 108.77}, "sites": [["Pd", "2e", 0.1176, 0.25, 0.1227], ["Pd", "2e", 0.2437, 0.25, 0.4984], ["Pd", "2e", 0.3679, 0.25, 0.8744], ["In", "2e", 0.5283, 0.25, 0.3338], ["Sn", "2e", 0.7406, 0.25, 0.9856], ["Sn", "2e", 0.9752, 0.25, 0.6766]], "relaxed_in": "r²SCAN", "starting_structure": "a calculated one from the Alexandria database"}, "ground_state": {"method": "r²SCAN", "program": "our DFT code", "energy_above_hull_meV_per_atom": 75, "magnetic_order": "none"}, "notes_on_the_results": {"notes": ["Within 1.5 eV of the Fermi level the density of states, per eV and atom and averaged over about 0.1 eV, is highest (0.52) at the lower end of that range. Within 1.5 eV of the Fermi level it is lowest (0.27) at −0.05 eV.", "The remaining notes are on the crystal's structure and ground state.", "Another structure of this formula, one from Alexandria in space group Cmcm, lies 40 meV per atom below the crystal."]}, "run_times": {"this_property": ["Our DFT code, r²SCAN single point with density of states (12 atoms, 200 k-points, 1,350-point k-mesh for the density of states): 83 s on 16 vCPUs (Intel Xeon)."]}}